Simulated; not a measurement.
{"formula": "Ba6Mo3O14", "space_group": "P3", "property": "phonon spectrum", "method": {"name": "harmonic phonons by finite displacements in r²SCAN+U", "program": "Our DFT code for the forces and phonopy 4.13 for the interpolation, with our own scripts for the force constants and sums", "known_error": "In our tests of r²SCAN, 11 of 136 crystals with a measured structure had an imaginary mode, and in 7 crystals whose lowest mode was at 20i to 73i cm⁻¹, VASP's lay within 9 cm⁻¹ of it."}, "notes": ["The force constants are from frozen waves at 4 distinct wavevectors, on a superlattice that is at least 10 Å across.", "The LO–TO splitting is from Born charges and ε∞ found by perturbation theory in our DFT code with PBEsol+U, on the crystal as relaxed in PBEsol+U, with a U of 4.38 eV on Mo, so the longitudinal modes and the highest frequency are less sure than the rest.", "The zone's boundary is listed only where a wave doubles the cell.", "The dispersion's lines are in the reciprocal axes of the conventional cell, and run from Γ up to the wave that doubles the primitive cell. A point with * is interpolated, which is least sure for the lowest branches, and can make a real mode imaginary. At ζ = 0 the longitudinal modes have their shift for that direction.", "A negative frequency is an imaginary one.", "The remaining notes are on the crystal's structure and ground state.", "The gap in r²SCAN+U may be too narrow, but a U on Mo or W can also open a gap in a crystal that is really a metal.", "r²SCAN+U can choose the wrong magnetic order, or give one to a crystal that really has none."], "caution": "Some of these results are doubtful; see the notes after them.", "values": {"has_imaginary_modes": true, "most_imaginary_frequency_cm-1": -64, "most_imaginary_at": "A", "highest_frequency_cm-1": 907, "optical_frequencies_at_gamma_cm-1": [34, 34, 54, 64, 78, 78, 78, 86, 86, 93, 93, 94, 100, 100, 109, 109, 111, 120, 120, 124, 147, 153, 160, 160, 164, 169, 173, 173, 187, 187, 202, 202, 244, 244, 262, 262, 276, 285, 309, 309, 313, 313, 327, 327, 338, 339, 339, 345, 351, 362, 382, 382, 389, 414, 414, 460, 460, 540, 821, 827, 827, 829, 858, 858, 899, 904], "frequencies_at_zone_boundary_cm-1": {"A": [-64, -64, 50, 50, 52, 52, 67, 67, 76, 78, 78, 79, 87, 87, 87, 90, 92, 108, 108, 108, 117, 118, 118, 136, 136, 148, 148, 154, 157, 168, 177, 177, 178, 182, 182, 246, 246, 274, 274, 290, 295, 303, 318, 318, 325, 325, 327, 330, 330, 340, 340, 341, 373, 373, 384, 426, 426, 430, 442, 442, 545, 837, 837, 842, 842, 861, 868, 901, 907], "L": [-63, -58, 46, 48, 52, 54, 61, 64, 66, 68, 80, 83, 84, 85, 89, 90, 98, 103, 106, 110, 114, 118, 127, 133, 134, 147, 150, 156, 157, 168, 173, 181, 183, 187, 192, 246, 248, 274, 278, 284, 292, 300, 319, 322, 324, 325, 328, 328, 336, 338, 341, 344, 370, 371, 384, 424, 427, 430, 440, 444, 546, 836, 838, 840, 842, 863, 868, 901, 907], "M": [20, 34, 37, 39, 50, 58, 62, 64, 74, 79, 82, 85, 88, 90, 96, 100, 100, 105, 107, 111, 120, 122, 127, 142, 154, 157, 160, 167, 169, 173, 176, 190, 205, 207, 226, 243, 258, 264, 265, 273, 283, 307, 309, 312, 313, 313, 329, 338, 346, 349, 353, 356, 359, 382, 383, 390, 420, 425, 454, 495, 540, 821, 826, 828, 847, 861, 871, 899, 904]}, "dispersion_cm-1": {"(ζ, 0, 0)": {"ζ = 0": [0, 0, 0, 34, 34, 54, 64, 78, 78, 78, 86, 86, 93, 93, 94, 100, 102, 109, 111, 117, 120, 122, 124, 147, 153, 160, 161, 164, 169, 173, 173, 187, 188, 202, 229, 244, 245, 262, 266, 276, 285, 309, 309, 313, 313, 327, 338, 339, 339, 345, 350, 351, 362, 382, 382, 389, 414, 414, 460, 503, 540, 821, 827, 829, 858, 858, 861, 899, 904], "ζ = 1/24*": [-3, 4, 6, 34, 34, 54, 64, 77, 78, 79, 86, 86, 93, 93, 94, 99, 102, 109, 111, 117, 120, 122, 125, 147, 153, 160, 161, 164, 169, 173, 173, 188, 188, 202, 229, 244, 245, 262, 266, 276, 285, 309, 309, 313, 313, 327, 335, 339, 341, 345, 350, 351, 362, 382, 382, 389, 415, 415, 460, 503, 540, 821, 827, 829, 857, 858, 861, 899, 904], "ζ = 1/4*": [12, 20, 33, 35, 42, 54, 63, 69, 77, 80, 85, 87, 90, 93, 95, 98, 101, 107, 110, 112, 120, 122, 127, 143, 154, 159, 161, 165, 169, 173, 175, 189, 198, 204, 227, 244, 250, 262, 266, 276, 284, 309, 309, 313, 313, 320, 327, 339, 346, 350, 352, 354, 358, 382, 382, 389, 417, 419, 458, 500, 540, 821, 826, 829, 851, 860, 867, 899, 904], "ζ = 1/2": [20, 34, 37, 39, 50, 58, 62, 64, 74, 79, 82, 85, 88, 90, 96, 100, 100, 105, 107, 111, 120, 122, 127, 142, 154, 157, 160, 167, 169, 173, 176, 190, 205, 207, 226, 243, 258, 264, 265, 273, 283, 307, 309, 312, 313, 313, 329, 338, 346, 349, 353, 356, 359, 382, 383, 390, 420, 425, 454, 495, 540, 821, 826, 828, 847, 861, 871, 899, 904]}, "(ζ, ζ, 0)": {"ζ = 0": [0, 0, 0, 34, 34, 54, 64, 78, 78, 78, 86, 86, 93, 93, 94, 100, 102, 109, 111, 117, 120, 122, 124, 147, 153, 160, 161, 164, 169, 173, 173, 187, 188, 202, 229, 244, 245, 262, 266, 276, 285, 309, 309, 313, 313, 327, 338, 339, 339, 345, 350, 351, 362, 382, 382, 389, 414, 414, 460, 503, 540, 821, 827, 829, 858, 858, 861, 899, 904], "ζ = 1/24*": [-3, 7, 11, 34, 35, 54, 64, 76, 78, 79, 86, 86, 92, 93, 94, 99, 102, 109, 111, 117, 120, 122, 125, 146, 153, 160, 161, 164, 169, 173, 174, 188, 189, 202, 229, 244, 245, 262, 266, 276, 285, 309, 309, 313, 313, 327, 333, 339, 343, 345, 350, 351, 361, 382, 382, 389, 415, 415, 460, 503, 540, 821, 827, 829, 856, 858, 862, 899, 904], "ζ = 1/3*": [28, 29, 37, 49, 50, 52, 64, 65, 70, 79, 82, 83, 90, 92, 92, 100, 102, 104, 108, 110, 122, 124, 125, 142, 154, 156, 158, 167, 169, 170, 180, 195, 197, 218, 220, 248, 251, 266, 266, 273, 282, 307, 310, 311, 313, 313, 333, 334, 346, 349, 354, 354, 364, 382, 383, 390, 423, 423, 474, 474, 540, 821, 824, 828, 857, 857, 869, 899, 904], "ζ = 1/2": [20, 34, 37, 39, 50, 58, 62, 64, 74, 79, 82, 85, 88, 90, 96, 100, 100, 105, 107, 111, 120, 122, 127, 142, 154, 157, 160, 167, 169, 173, 176, 190, 205, 207, 226, 243, 258, 264, 265, 273, 283, 307, 309, 312, 313, 313, 329, 338, 346, 349, 353, 356, 359, 382, 383, 390, 420, 425, 454, 495, 540, 821, 826, 828, 847, 861, 871, 899, 904]}, "(0, 0, ζ)": {"ζ = 0": [0, 0, 0, 34, 34, 54, 73, 78, 78, 78, 86, 86, 93, 93, 100, 100, 100, 109, 109, 111, 120, 120, 126, 153, 160, 160, 162, 169, 173, 173, 183, 187, 187, 202, 202, 244, 244, 262, 262, 281, 299, 309, 309, 313, 313, 327, 327, 339, 339, 344, 349, 361, 382, 382, 389, 414, 414, 419, 460, 460, 540, 827, 827, 827, 858, 858, 860, 899, 904], "ζ = 1/4*": [-37, -37, 40, 43, 55, 65, 65, 67, 71, 72, 74, 86, 89, 91, 93, 99, 104, 104, 108, 110, 120, 120, 121, 143, 147, 152, 157, 158, 160, 169, 180, 181, 183, 194, 194, 239, 240, 274, 276, 286, 297, 314, 317, 319, 321, 322, 327, 329, 336, 338, 342, 353, 375, 379, 387, 421, 422, 424, 449, 449, 543, 828, 832, 843, 850, 853, 865, 900, 905], "ζ = 1/2": [-64, -64, 50, 50, 52, 52, 67, 67, 76, 78, 78, 79, 87, 87, 87, 90, 92, 108, 108, 108, 117, 118, 118, 136, 136, 148, 148, 154, 157, 168, 177, 177, 178, 182, 182, 246, 246, 274, 274, 290, 295, 303, 318, 318, 325, 325, 327, 330, 330, 340, 340, 341, 373, 373, 384, 426, 426, 430, 442, 442, 545, 837, 837, 842, 842, 861, 868, 901, 907]}}, "density_of_states": {"bin_width_cm-1": 50, "percent_of_modes": [4, 18, 13, 13, 4, 6, 15, 6, 5, 2, 1, 0, 0, 0, 0, 0, 5, 4, 2], "percent_imaginary": 1.9}, "mean_frequency_cm-1": null, "zero_point_energy_meV_per_atom": null, "vibrational_entropy_J_per_K_mol_atoms": null, "isochoric_heat_capacity_J_per_K_mol_atoms": null}, "structure": {"cell": {"a": 9.783, "c": 5.071}, "sites": [["Ba", "3d", 0.0044, 0.4312, 0], ["Ba", "3d", 0.3286, 0.2317, 0.5405], ["Mo", "1a", 0, 0, 0.0934], ["Mo", "1b", "1/3", "2/3", 0.5609], ["Mo", "1c", "2/3", "1/3", 0.2677], ["O", "1a", 0, 0, 0.7437], ["O", "1b", "1/3", "2/3", 0.212], ["O", "3d", 0.0597, 0.1917, 0.213], ["O", "3d", 0.2009, 0.7247, 0.685], ["O", "3d", 0.4618, 0.2741, 0.0516], ["O", "3d", 0.523, 0.1281, 0.4831]], "relaxed_in": "r²SCAN+U (U = 2.7 eV on Mo)", "starting_structure": "a calculated one from the Alexandria database"}, "ground_state": {"method": "r²SCAN+U", "program": "our DFT code", "energy_above_hull_meV_per_atom": 94, "magnetic_order": "antiferromagnetic", "kind_of_order_is_decided_in_this_method": false}, "notes_on_the_results": {"notes": ["There are imaginary modes at 2 of the 4 wavevectors that were calculated. The lowest calculated mode is 64i cm⁻¹ at A. It has 56% of its kinetic energy on Ba and 42% on O. O moves furthest. So the crystal would distort at 0 K, unless zero-point motion prevents it. Heat can make such a structure stable, which harmonic phonons can't show.", "The optical frequencies at Γ are without the shift of the longitudinal modes, which takes none above the highest.", "The sums over the modes don't count as values, since they need every mode to be real. With every imaginary mode, which is 1.9% of all, taken as a real one of the same size, the sums over the zone give a mean frequency of 287 cm⁻¹, a zero-point energy of 53.4 meV per atom, and at 298 K an entropy of 28.3 and a heat capacity of 20.5 J/(K·mol of atoms). The lowest gap in the spectrum runs from 229 to 239 cm⁻¹.", "The forces are those of its calculated antiferromagnetic order at 0 K.", "The remaining notes are on the crystal's structure and ground state.", "Started from a learned potential's guess instead, DFT relaxes the crystal into another form, with space group P1 and 18.38 Å³ per atom, which is 5 meV per atom lower."]}, "run_times": {"this_property": ["Our DFT code, r²SCAN+U single point, 208 runs (spin-polarised): from 37 s to 5.4 min (both of those: 46 atoms, 36 k-points) on 16 vCPUs (AMD EPYC), summing to 7.7 h.", "Our DFT code, PBEsol+U single point, 2 runs (46 atoms, 12 k-points, spin-polarised): 24 to 30 s each on 4 vCPUs (AMD EPYC).", "Our DFT code, PBEsol+U single point (46 atoms, 4×4×4 k-mesh, spin-polarised): 38 s on 16 vCPUs (AMD EPYC).", "Our DFT code, PBEsol+U search for the lowest filling of the orbitals (46 atoms, 3 k-points, spin-polarised, light settings): 2.0 min on 4 vCPUs (AMD EPYC).", "Our DFT code, PBEsol+U relaxation (46 atoms, 12 k-points, spin-polarised, 7 steps): 27 s on 16 vCPUs (AMD EPYC).", "Our DFT code, PBEsol+U single point with band energies, 3 runs (46 atoms, 4×4×4 k-mesh, spin-polarised): from 46 s (bands at 7 k-points) to 1.7 min (bands at 37 k-points) on 16 vCPUs (AMD EPYC), summing to 3.7 min.", "Our DFT code, PBEsol+U DFPT permittivity and Born charges with their ground state (46 atoms, 36 k-points, 48-point k-mesh for the field's response in a reduced basis, spin-polarised): 17 min on 32 vCPUs (AMD EPYC).", "phonopy, phonon spectrum and thermal properties from given force constants (23 atoms): 10 s on 4 vCPUs (AMD EPYC).", "phonopy, phonon density of states from given force constants (23 atoms): 5 s on 4 vCPUs (AMD EPYC).", "phonopy, phonon dispersion from given force constants (23 atoms): 2 s on 4 vCPUs (AMD EPYC).", "Together these used 133 vCPU-hours."]}}